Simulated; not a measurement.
{"material": "amorphous SiO₂/largely crystalline HfO₂ with an oxide layer of 75% Dy and 25% B", "family": "dipole layers between amorphous silica and largely crystalline hafnia", "design": {"dopant": "Dy", "codopant": "B", "share": 25}, "added_cations_1e14_per_cm2": {"B": 1.81, "Dy": 5.44}, "method": "Learned potentials made this structure. NEP89 quenched the two films, and PET-MAD relaxed them, and then, with every mass set to 25 u, melted the middle of the stack at 5000 K, held it at 3200 K for 4.5 ps, cooled it to 1400 K in 9 ps and then to 100 K, and relaxed it. r²SCAN in our DFT code at 500 eV (PAW, Γ point, dipole correction) then relaxed it for up to 12 steps, towards 0.12 eV/Å. Atoms tagged 0 stayed where the potentials put them, and those tagged 2 moved as one body. The undoped stacks' and crystalline oxides' values were calculated beforehand in our DFT code, with the same PAW files. A threshold shift is the vacuum step of a blank, which is the same stack with a layer of HfO₂, less this stack's. The learned potential is poor for open 4f shells, so it melted Y in place of Dy, and only the DFT relaxation tells the two apart. There Dy is trivalent, with its 4f electrons held in the core, so their levels are left out of the gap.", "check_against_measurements": "This method missed its check: for six elements, differences between mean shifts were 0.32 V off, where 0.25 was allowed and predicting no change gives 0.44. That supports a large change's direction, and not its size. The other quantities are unchecked. No measured shift was compared for B. Measured with Dy alone, in other stacks: about −0.25 V from a 1 nm cap, of which an unknown share reached the interface (Van Elshocht et al., Journal of Vacuum Science and Technology B 27, 209, 2009).", "limits": "There is no silicon channel, gate metal or fixed charge, and the layer was put at the interface by hand. The potentials have no explicit long-range electrostatics. PET-MAD's energies favour large dipoles more than r²SCAN's do, so it probably exaggerates differences between layers. The slab's free faces can set its gap. The melt's height is fixed by an assumed volume for each oxide, which the added thickness mostly repeats.", "note": "This is one small glass. Its step scatters from glass to glass by 0.6 to 1.2 V, depending on the layer, so only the mean of many is a prediction. A state's shares are as our DFT code divides it among the atoms, and another division would give other shares.", "caution": "Some of these results are doubtful; see the notes after them.", "zero_of_the_shifts": "The blank only adds HfO₂ to HfO₂, which should shift nothing, yet its vacuum step lies 0.26 ± 0.05 V from that of the stack with no layer, for an unknown cause. So the zero of these shifts is unsure by about that much, and those from the blank were mostly more negative than the measured ones. This layer's mean shift is negative from the blank and positive from the stack with no layer, so the calculation doesn't show which way it moves a threshold.", "threshold_shift_of_all_cells_V": {"mean": -0.259, "standard_error": 0.069, "cells": 128, "mean_from_the_stack_with_no_layer": 0.006}, "r2SCAN": {"vacuum_step_hafnia_less_silica_eV": -1.179, "slab_gap_eV": 4.529, "highest_filled_state_shares": {"O": 0.96, "Si": 0.0, "Hf": 0.03, "Dy": 0.0, "B": 0.0}, "lowest_empty_state_shares": {"O": 0.4, "Si": 0.0, "Hf": 0.6, "Dy": 0.0, "B": 0.0}, "threshold_shift_V": -0.716, "largest_force_left_eV_per_angstrom": 0.106, "dopants": {"B": {"effective_coordination_number": 2.96, "oxygen_bond_angstrom": 1.382, "share_of_its_oxygens_on_Si": 0.33, "share_of_its_oxygens_on_Hf": 0.5}, "Dy": {"effective_coordination_number": 5.01, "oxygen_bond_angstrom": 2.245, "share_of_its_oxygens_on_Si": 0.35, "share_of_its_oxygens_on_Hf": 0.57}}, "Si_O_Si_bridges": 44, "oxygens_on_one_Si": 8, "O_O_bonds": 0}, "structure_from_the_learned_potentials": {"cell_angstrom": [10.5, 10.5, 29.0], "elements": "O O O O Si Si O Si Si Si Si O O Si O O O O Si O O O Si O O O Si Si O Si Si Si Si O O O O Si O O O Si O Si O O O O Si O O O O O O Si Si O Si O O O O O Si O O O O Si O O Hf O O O O O O O O O O O O O O Hf O Hf O Hf O O Hf O O O O O Hf Hf O Hf O O O O O Hf O Hf Hf Hf O Hf O Hf O Hf O O O O O O Hf Hf Hf O Hf O O O Hf Hf Hf O O O O Hf Hf O O O Dy O O Dy O O O O O Dy B Dy O O Dy O Dy B", "tags": "11100110101111110100100100100100010101110111101110000011010011101010010111211112112221122211221212112121222222211222121212121112221211212112111211111111111111111111", "positions_angstrom": [[1.338, 5.077, 11.207], [10.067, 7.827, 11.787], [1.509, 4.097, 13.724], [1.158, 9.436, 7.256], [10.282, 9.322, 8.062], [6.71, 6.137, 12.593], [3.553, 0.892, 12.584], [3.871, 9.848, 6.57], [10.42, 4.266, 14.202], [7.702, 5.45, 6.522], [3.764, 0.245, 9.446], [3.944, 6.987, 10.87], [0.751, 6.94, 9.59], [8.918, 8.431, 12.722], [4.205, 8.856, 12.759], [9.687, 3.709, 12.811], [6.388, 6.367, 6.322], [1.105, 0.344, 12.766], [8.786, 3.986, 8.915], [4.925, 8.612, 6.4], [10.286, 4.512, 9.123], [4.45, 1.598, 8.892], [5.206, 7.167, 7.083], [1.745, 2.584, 11.523], [5.641, 7.363, 8.648], [8.546, 9.056, 5.482], [3.156, 7.774, 12.073], [4.771, 2.083, 7.378], [7.656, 3.997, 5.787], [1.037, 5.358, 9.651], [1.164, 9.407, 5.644], [3.706, 4.853, 7.978], [9.131, 0.048, 5.885], [4.77, 5.013, 9.223], [3.899, 6.18, 7.043], [8.235, 3.691, 10.402], [9.299, 10.493, 7.515], [8.322, 3.491, 11.999], [6.065, 0.189, 12.937], [5.621, 6.071, 13.763], [9.624, 7.906, 7.602], [2.091, 1.034, 11.732], [2.502, 7.059, 13.363], [7.645, 0.51, 12.849], [4.805, 10.168, 10.571], [0.422, 7.996, 5.236], [2.373, 0.52, 10.218], [6.381, 6.279, 11.015], [5.172, 6.429, 9.943], [3.931, 3.467, 7.147], [6.352, 2.299, 7.246], [4.395, 0.877, 6.335], [0.125, 0.099, 5.179], [2.744, 9.601, 5.385], [6.584, 10.077, 16.556], [2.109, 4.014, 12.151], [9.46, 7.758, 5.966], [8.303, 9.772, 12.03], [7.792, 2.586, 6.593], [8.871, 6.288, 5.746], [7.342, 4.583, 12.765], [7.761, 1.994, 12.237], [7.8, 7.295, 12.955], [8.246, 1.367, 5.603], [4.707, 10.291, 12.19], [8.867, 2.793, 7.804], [10.01, 3.255, 15.422], [2.251, 5.004, 8.677], [7.91, 5.144, 8.127], [0.587, 8.19, 10.586], [3.472, 9.816, 8.158], [10.493, 9.382, 9.658], [0.503, 2.522, 17.062], [5.9, 7.956, 17.99], [1.517, 9.475, 23.819], [2.298, 6.091, 16.065], [3.309, 7.766, 18.078], [5.73, 3.527, 18.475], [5.713, 5.965, 19.629], [6.76, 5.976, 23.821], [3.098, 9.418, 20.131], [0.58, 4.434, 17.767], [1.832, 7.724, 22.002], [9.575, 9.48, 23.769], [9.572, 5.984, 23.776], [8.381, 4.268, 18.165], [0.192, 2.536, 19.281], [5.612, 0.727, 23.39], [4.362, 4.234, 21.809], [8.204, 5.98, 22.299], [0.014, 0.314, 15.376], [4.568, 7.686, 19.672], [4.362, 0.727, 21.804], [7.088, 4.229, 22.006], [7.231, 6.179, 18.27], [7.087, 0.728, 22.005], [3.174, 6.028, 20.103], [4.318, 5.987, 23.767], [8.488, 6.024, 20.11], [3.283, 4.376, 18.049], [5.616, 4.228, 23.393], [4.401, 0.519, 19.754], [7.086, 7.728, 22.008], [4.378, 4.332, 19.701], [1.835, 0.727, 22.002], [9.614, 0.728, 21.815], [9.574, 2.478, 23.77], [6.761, 9.478, 23.821], [1.833, 4.231, 21.996], [2.95, 9.476, 22.285], [4.319, 9.479, 23.758], [9.943, 0.668, 19.641], [1.877, 9.401, 18.246], [0.37, 0.726, 23.396], [9.613, 4.231, 21.816], [5.612, 7.728, 23.394], [3.664, 0.059, 17.903], [0.37, 4.227, 23.397], [8.43, 7.851, 18.199], [0.367, 7.725, 23.4], [0.508, 9.394, 19.812], [1.516, 5.973, 23.82], [8.485, 9.531, 20.165], [1.517, 2.48, 23.813], [6.875, 5.755, 16.436], [3.585, 2.407, 20.074], [7.417, 2.444, 18.411], [2.953, 5.978, 22.288], [8.202, 9.478, 22.298], [4.319, 2.479, 23.758], [9.845, 4.363, 19.598], [6.761, 2.478, 23.817], [5.707, 9.364, 20.031], [4.784, 3.832, 15.358], [8.204, 2.478, 22.296], [9.864, 7.707, 19.633], [2.951, 2.48, 22.283], [6.108, 0.965, 18.847], [8.335, 2.486, 20.2], [9.615, 7.725, 21.815], [0.528, 6.035, 19.709], [1.966, 5.94, 18.076], [7.166, 9.581, 18.57], [4.362, 7.727, 21.806], [0.697, 7.75, 17.732], [4.806, 0.708, 15.566], [6.811, 4.228, 15.106], [2.003, 8.569, 11.252], [3.632, 4.332, 12.4], [3.579, 5.289, 14.334], [8.385, 0.507, 14.293], [0.821, 0.589, 17.959], [2.395, 9.204, 15.855], [6.673, 2.033, 16.336], [10.135, 5.799, 14.551], [4.236, 2.588, 16.938], [9.534, 10.311, 14.642], [4.54, 9.006, 16.456], [2.189, 2.26, 16.151], [9.617, 8.939, 14.159], [0.932, 7.457, 15.187], [8.605, 0.734, 18.14], [2.107, 0.536, 14.723], [6.098, 0.777, 16.074]]}, "structure_after_r2SCAN": {"cell_angstrom": [10.5, 10.5, 29.0], "elements": "O O O O Si Si O Si Si Si Si O O Si O O O O Si O O O Si O O O Si Si O Si Si Si Si O O O O Si O O O Si O Si O O O O Si O O O O O O Si Si O Si O O O O O Si O O O O Si O O Hf O O O O O O O O O O O O O O Hf O Hf O Hf O O Hf O O O O O Hf Hf O Hf O O O O O Hf O Hf Hf Hf O Hf O Hf O Hf O O O O O O Hf Hf Hf O Hf O O O Hf Hf Hf O O O O Hf Hf O O O Dy O O Dy O O O O O Dy B Dy O O Dy O Dy B", "tags": "11100110101111110100100100100100010101110111101110000011010011101010010111211112112221122211221212112121222222211222121212121112221211212112111211111111111111111111", "positions_angstrom": [[1.321, 5.112, 11.178], [9.995, 7.695, 11.648], [1.481, 3.888, 13.549], [1.158, 9.436, 7.256], [10.282, 9.322, 8.062], [6.668, 6.137, 12.6], [3.533, 0.918, 12.462], [3.871, 9.848, 6.57], [10.386, 3.99, 13.994], [7.702, 5.45, 6.522], [3.78, 0.231, 9.427], [4.004, 7.015, 10.84], [0.769, 6.944, 9.483], [8.905, 8.365, 12.603], [4.03, 8.903, 12.795], [9.634, 3.598, 12.56], [6.388, 6.367, 6.322], [1.084, 0.3, 12.62], [8.786, 3.986, 8.915], [4.925, 8.612, 6.4], [10.266, 4.497, 9.173], [4.45, 1.598, 8.892], [5.206, 7.167, 7.083], [1.668, 2.552, 11.276], [5.641, 7.363, 8.648], [8.546, 9.056, 5.482], [3.152, 7.682, 12.05], [4.771, 2.083, 7.378], [7.656, 3.997, 5.787], [1.028, 5.369, 9.622], [1.164, 9.407, 5.644], [3.706, 4.853, 7.978], [9.131, 0.048, 5.885], [4.784, 5.004, 9.207], [3.899, 6.18, 7.043], [8.088, 3.639, 10.321], [9.299, 10.493, 7.515], [8.19, 3.467, 11.903], [6.075, 0.065, 12.842], [5.434, 6.334, 13.587], [9.624, 7.906, 7.602], [2.049, 1.033, 11.608], [2.565, 6.832, 13.272], [7.641, 0.431, 12.72], [4.801, 10.107, 10.542], [0.422, 7.996, 5.236], [2.361, 0.441, 10.141], [6.43, 6.229, 10.985], [5.214, 6.41, 9.929], [3.931, 3.467, 7.147], [6.352, 2.299, 7.246], [4.395, 0.877, 6.335], [0.125, 0.099, 5.179], [2.744, 9.601, 5.385], [6.53, 9.446, 16.079], [2.071, 3.933, 11.992], [9.46, 7.758, 5.966], [8.306, 9.711, 11.883], [7.792, 2.586, 6.593], [8.871, 6.288, 5.746], [7.253, 4.542, 12.767], [7.615, 1.985, 12.256], [7.798, 7.258, 12.948], [8.246, 1.367, 5.603], [4.663, 10.268, 12.146], [8.867, 2.793, 7.804], [9.891, 2.889, 15.091], [2.251, 5.004, 8.677], [7.91, 5.144, 8.127], [0.575, 8.143, 10.532], [3.472, 9.816, 8.158], [10.499, 9.38, 9.657], [0.52, 1.89, 16.625], [5.967, 7.314, 17.507], [1.618, 8.836, 23.35], [2.366, 5.604, 15.716], [3.392, 7.145, 17.631], [5.812, 2.877, 18.028], [5.79, 5.33, 19.154], [6.86, 5.338, 23.353], [3.205, 8.791, 19.69], [0.653, 3.852, 17.353], [1.932, 7.086, 21.533], [9.675, 8.841, 23.3], [9.672, 5.346, 23.307], [8.428, 3.612, 17.646], [0.227, 1.932, 18.808], [5.713, 0.089, 22.921], [4.462, 3.596, 21.34], [8.304, 5.342, 21.831], [0.091, 0.224, 15.192], [4.656, 7.059, 19.207], [4.462, 0.089, 21.335], [7.188, 3.591, 21.537], [7.299, 5.572, 17.796], [7.187, 0.09, 21.537], [3.254, 5.394, 19.645], [4.418, 5.348, 23.298], [8.556, 5.389, 19.614], [3.407, 3.824, 17.563], [5.716, 3.59, 22.924], [4.502, -0.098, 19.283], [7.186, 7.09, 21.539], [4.466, 3.7, 19.239], [1.936, 0.089, 21.533], [9.715, 0.09, 21.347], [9.674, 1.84, 23.302], [6.861, 8.84, 23.353], [1.933, 3.592, 21.527], [3.05, 8.838, 21.817], [4.419, 8.841, 23.29], [10.032, 0.032, 19.187], [1.995, 8.809, 17.84], [0.47, 0.088, 22.928], [9.714, 3.592, 21.348], [5.712, 7.089, 22.925], [3.805, -0.614, 17.473], [0.47, 3.589, 22.928], [8.501, 7.231, 17.721], [0.468, 7.087, 22.931], [0.592, 8.773, 19.398], [1.617, 5.335, 23.351], [8.566, 8.905, 19.678], [1.617, 1.842, 23.344], [6.938, 5.139, 15.967], [3.668, 1.782, 19.612], [7.506, 1.779, 17.993], [3.053, 5.34, 21.82], [8.302, 8.84, 21.829], [4.42, 1.841, 23.289], [9.912, 3.77, 19.112], [6.861, 1.84, 23.348], [5.807, 8.712, 19.562], [5.064, 3.349, 14.848], [8.305, 1.84, 21.827], [9.942, 7.108, 19.165], [3.052, 1.841, 21.815], [6.24, 0.315, 18.452], [8.41, 1.848, 19.744], [9.715, 7.087, 21.347], [0.6, 5.43, 19.313], [2.035, 5.334, 17.702], [7.226, 8.937, 18.088], [4.462, 7.088, 21.337], [0.752, 7.153, 17.352], [4.715, 0.119, 15.158], [7.206, 3.431, 14.919], [1.958, 8.464, 11.276], [3.618, 4.173, 12.163], [3.788, 4.959, 14.128], [8.458, 0.427, 14.124], [0.968, 0.009, 17.604], [2.342, 8.712, 15.606], [6.617, 1.375, 15.94], [10.028, 5.48, 14.416], [4.351, 2.146, 16.401], [9.605, 10.213, 14.454], [4.56, 8.295, 15.949], [2.256, 1.794, 15.767], [9.686, 8.868, 13.988], [0.954, 7.005, 14.971], [8.711, 0.105, 17.642], [2.28, 0.055, 14.451], [6.012, 0.143, 15.656]]}, "notes_on_the_results": {"known_limit": "Where our DFT code holds a lanthanide's 4f shell in the core, it uses pslibrary's PAW files with an added f projector. That projector was set by agreement with VASP, so a repeat in VASP isn't wholly independent. "}, "run_times": ["melt and quench of 2 cells with the learned potential PET-MAD, 64 runs (164 atoms): 3,274 to 5,510 s each on 4 vCPUs (AMD EPYC).", "r²SCAN relaxation in our DFT code, 128 runs (164 atoms): 138 to 979 s each on 16 vCPUs (AMD EPYC, Intel Xeon).", "HSE06 single point in our DFT code, 4 runs (164 atoms): 504 to 807 s each on 16 vCPUs (AMD EPYC)."]}